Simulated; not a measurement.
{"formula": "ThCN", "space_group": "C2/m", "property": "Seebeck coefficient against doping and temperature", "of": {"carriers": "electrons"}, "method": {"name": "Boltzmann equation at a constant relaxation time, on r²SCAN's bands with spin–orbit coupling", "program": "The DFT code and BoltzTraP2 26.3.1", "known_error": "In our only tests with gaps over 1 eV in r²SCAN, on three oxides and TiCoSb, whose gaps reach 2.2 eV, it fell short of all 14 measured coefficients, typically by a third."}, "notes": ["BoltzTraP2 interpolated the bands from 635 k-points that symmetry leaves distinct, and misses further points near the edges by about 1 meV.", "Each mass is that of one parabolic band with as many electrons and the same conductivity or Seebeck coefficient.", "While one sign of carrier conducts, the coefficient depends on how the relaxation time changes with energy, and not on its length. The second set of values has scattering in proportion to the density of states, which in doped crystals missed measurements by more, nearly always falling short, and sometimes had the wrong sign.", "The highest power factor is sought among the dopings of 10¹⁷ to 10²¹ per cm³ that give the coefficient the carriers' own sign, and leave the Fermi level within 0.5 eV of the gap.", "Doping only moves the Fermi level in the static crystal's bands, which is crude at 10²¹ per cm³. Phonon drag and polarons are left out, and whether the crystal can be so doped or so heated isn't calculated.", "The remaining notes are on the crystal's structure and ground state.", "The gap in r²SCAN is typically 20 to 30% too narrow, by our tests."], "caution": "Some of these results are doubtful; see the notes after them.", "structure": {"cell": {"a": 7.004, "b": 3.966, "c": 7.352, "beta": 94.67}, "sites": [["Th", "4i", 0.1811, 0, 0.1997], ["C", "4i", 0.4647, 0, 0.5756], ["N", "4i", 0.1543, 0, 0.8774]], "relaxed_in": "r²SCAN", "starting_structure": "a calculated one from the Materials Project"}, "values": {"net_doping_per_cm3": [1e+18, 1e+19, 1e+20, 1e+21], "seebeck_coefficient_microvolt_per_K": {"300 K": [-674, -475, -277, -82], "600 K": [-727, -529, -330, -132], "900 K": [-756, -562, -363, -166]}, "seebeck_coefficient_with_scattering_by_density_of_states_microvolt_per_K": {"300 K": [-675, -477, -280, -87], "600 K": [-727, -528, -330, -126], "900 K": [-745, -553, -354, -151]}, "seebeck_coefficient_by_axis_microvolt_per_K": {"best conducting": {"300 K": [-673, -475, -276, -79], "600 K": [-723, -525, -326, -126], "900 K": [-750, -554, -356, -156]}, "second": {"300 K": [-690, -491, -293, -96], "600 K": [-746, -548, -350, -151], "900 K": [-771, -585, -387, -190]}, "third": {"300 K": [-643, -445, -248, -94], "600 K": [-745, -547, -351, -180], "900 K": [-810, -612, -415, -226]}}, "conductivity_over_relaxation_time_1e18_per_ohm_m_s": {"300 K": [0.016, 0.16, 1.6, 16], "600 K": [0.016, 0.16, 1.6, 15], "900 K": [0.015, 0.15, 1.5, 15]}, "conductivity_over_relaxation_time_by_axis_1e18_per_ohm_m_s": {"best conducting": {"300 K": [0.041, 0.41, 4.1, 39], "600 K": [0.039, 0.39, 3.9, 37], "900 K": [0.037, 0.36, 3.6, 34]}, "second": {"300 K": [0.0056, 0.056, 0.57, 6.4], "600 K": [0.0062, 0.062, 0.63, 6.7], "900 K": [0.0067, 0.066, 0.67, 7.0]}, "third": {"300 K": [0.0022, 0.022, 0.21, 1.6], "600 K": [0.002, 0.02, 0.19, 2.0], "900 K": [0.0022, 0.022, 0.22, 2.5]}}, "undoped_seebeck_coefficient_microvolt_per_K": {"900 K": 267}, "undoped_seebeck_coefficient_with_scattering_by_density_of_states_microvolt_per_K": {"900 K": 474}, "undoped_seebeck_coefficient_by_axis_microvolt_per_K": {"best conducting": {"900 K": 39}, "second": {"900 K": 714}, "third": {"900 K": -1039}}, "undoped_conductivity_over_relaxation_time_1e18_per_ohm_m_s": {"900 K": 0.0014}, "undoped_conductivity_over_relaxation_time_by_axis_1e18_per_ohm_m_s": {"best conducting": {"900 K": 0.0025}, "second": {"900 K": 0.0015}, "third": {"900 K": 7.5e-05}}, "undoped_carriers_of_each_sign_per_cm3": {"900 K": 3.3e+16}, "fermi_level_above_the_conduction_band_bottom_eV": {"300 K": [-0.15, -0.09, -0.03, 0.08], "600 K": [-0.33, -0.22, -0.09, 0.07], "900 K": [-0.53, -0.36, -0.17, 0.04]}, "conductivity_mass_in_electron_masses": {"300 K": [1.7, 1.7, 1.7, 1.8], "600 K": [1.8, 1.8, 1.8, 1.8], "900 K": [1.9, 1.9, 1.9, 1.9]}, "seebeck_mass_in_electron_masses": {"300 K": [4.0, 4.0, 3.9, 2.9], "600 K": [3.1, 3.1, 3.0, 2.6], "900 K": [2.6, 2.6, 2.6, 2.4]}, "highest_power_factor_over_relaxation_time_1e10_W_per_m_K2_s": {"300 K": 16, "600 K": 28, "900 K": 40}, "doping_at_that_power_factor_per_cm3": {"300 K": 3e+20, "600 K": 6e+20, "900 K": 9e+20}, "seebeck_coefficient_at_that_power_factor_microvolt_per_K": {"300 K": -174, "600 K": -174, "900 K": -172}, "gap_of_these_bands_eV": 1.56}, "ground_state": {"method": "r²SCAN", "program": "dft", "energy_above_hull_meV_per_atom": 30, "magnetic_order": "none"}, "notes_on_the_results": {"notes": ["The bands have a gap of 1.56 eV, against a gap of 1.64 eV without spin–orbit coupling. r²SCAN puts empty f bands too low and filled ones too high, so these results would be unreliable if the narrow f bands of Th lay near a band edge, which this calculation doesn't tell.", "Within 0.3 eV of their bottom, the conduction bands have minima at the zone-boundary point k = (0, 0, 0.5) (one valley). Here k is in the reciprocal axes of the conventional cell. Valleys with a barrier of under 15 meV between them count as one.", "The undoped values hang on the gap, and the coefficient above all on the assumption that electrons and holes have the same relaxation time. At 900 K they hold only for a perfect crystal, since a real one's defects can outnumber so few carriers. At 300 and 600 K the gap is too wide for the sums to give them.", "The values without an axis are for grains of all orientations side by side. In so low a symmetry the axes are the conductivity's principal ones, which are found anew at each doping and temperature. It can conduct under 5% as well along the third as it does at best, so the coefficient there is of little use."]}, "run_times": {"this_property": ["r²SCAN+SOC single point with band energies, 3 runs (6 atoms, 96 k-points): from 9 s (bands at 112 k-points) to 14 s (bands at 302 k-points) on 16 vCPUs (AMD EPYC), summing to 35 s.", "BoltzTraP2, band interpolation and Boltzmann transport (6 atoms, 6 bands, 635 irreducible k-points): 8 s on 4 vCPUs (Intel Xeon).", "BoltzTraP2, band interpolation and search for valleys (6 atoms, 6 bands, 635 irreducible k-points): 6 s on 4 vCPUs (Intel Xeon).", "Together these used 10 vCPU-minutes."]}}